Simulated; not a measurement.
{"formula": "Sr4AsSe2I", "space_group": "P2/m", "property": "effective masses", "method": {"name": "r²SCAN+rVV10 without spin–orbit coupling or phonons, as the bare bands' conductivity masses, averaged over each edge's carriers at 300 K", "program": "The DFT code and BoltzTraP2 26.3.1", "known_error": "In our tests against HSE06 with spin–orbit coupling, r²SCAN's mean masses were 8% off for the electrons of 12 semiconductors and 13% off for the holes of nine, which were mostly too light."}, "notes": ["A carrier's mass is the harmonic mean over directions.", "The distance to the next band is the least at one k-point, among the states within 0.1 eV of the edge.", "Spin–orbit coupling on its heavy atoms can change the masses markedly."], "caution": "The crystal's structure or ground state is in some doubt; see the notes after the results.", "structure": {"cell": {"a": 7.771, "b": 4.512, "c": 7.828, "beta": 108.79}, "sites": [["Sr", "2m", 0.2668, 0, 0.7786], ["Sr", "2n", 0.2501, 0.5, 0.2315], ["As", "1a", 0, 0, 0], ["Se", "1e", 0.5, 0.5, 0], ["Se", "1g", 0.5, 0, 0.5], ["I", "1f", 0, 0.5, 0.5]], "relaxed_in": "r²SCAN+rVV10", "starting_structure": "a calculated one from the Alexandria database"}, "values": {"electron_mass_mₑ": 0.4, "electron_masses_by_direction_mₑ": {"along b": 0.28, "along [101]": 0.3, "along [10−1]": 1.7}, "electron_density_of_states_mass_mₑ": 0.51, "effective_density_of_conduction_states_at_300_K_per_cm3": 9.1e+18, "conduction_bottom_at": "Γ", "distance_to_the_next_conduction_band_eV": 1.09, "hole_mass_mₑ": 0.66, "hole_masses_by_direction_mₑ": {"along b": 0.27, "at 6° from [101]": 1.7, "at 7° from [10−1]": 4.3}, "hole_density_of_states_mass_mₑ": 1.0, "effective_density_of_valence_states_at_300_K_per_cm3": 2.6e+19, "valence_top_at": "Γ", "distance_to_the_next_valence_band_eV": 0.26}, "ground_state": {"method": "r²SCAN+rVV10", "program": "dft", "energy_above_hull_meV_per_atom": 59, "magnetic_order": "none"}, "notes_on_the_results": {"notes": ["The remaining notes are on the crystal's structure and ground state.", "At its size, the gap in r²SCAN+rVV10 is typically 20 to 40% too narrow, by our tests, and can be under half the real one."]}, "run_times": {"this_property": ["r²SCAN+rVV10 single point with band energies, 6 runs (8 atoms, 96 k-points): from 13 s (bands at 255 k-points) to 19 s (bands at 320 k-points) on 16 vCPUs (Intel Xeon), summing to 1.7 min.", "BoltzTraP2, band interpolation and Boltzmann transport (8 atoms, 4 bands, 626 irreducible k-points): 25 s on 4 vCPUs (Intel Xeon).", "Together these used 29 vCPU-minutes."]}}